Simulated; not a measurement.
{"material": "amorphous Y₀.₇Hf₀.₃O₁.₆₅ on InGaAs₂", "family": "amorphous insulators on silicon, germanium and other cubic channels", "design": {"channel": "InGaAs2", "host": "Y", "guest": "Hf", "share": 0.3, "nitrogen": 0}, "what": "one periodic stack of amorphous Y₀.₇Hf₀.₃O₁.₆₅ and InGaAs₂(001), with two interfaces", "formula": "Ga24Hf15In24Y36As40O96", "method": "A stack is periodic, with two abrupt interfaces on InGaAs₂(001), and has no native oxide, interlayer, hydrogen or fixed charge. Both of the channel's faces end in Ga and In. The insulator has just enough extra anions to take the electrons of the faces' cut bonds. The channel is an unstrained, ordered cell of eight atoms, and not a random alloy. The insulator was melted and quenched between the faces by the learned potential PET-MAD, with every mass set to 25 u, under restraints that keep the channel whole, its back bonds free of anions, the anions apart and the film unpolarised. Then r²SCAN relaxed it for up to about eight steps at one k-point, with the channel's inner planes held, and lined up the two sides by the potentials at their atoms. The insulator's edges are medians over 6 cells of the glass alone, which PET-MAD quenched and r²SCAN relaxed. They are from PBE0 with 1/ε∞ of exact exchange, in one snapshot of PET-MAD's zero-point and 300 K vibrations. The channel's edges are HSE06's at r²SCAN's lattice, with the valence edge raised as spin–orbit coupling raises r²SCAN's. The code is our DFT code, but for the channel's lattice and spin–orbit shift and the glass's ε∞, which are VASP's.", "check_against_measurements": {"summary": "This method failed its check, against internal photoemission from one group on 12 channels and photoemission from seven groups on silicon. Between channels, a change in the insulator's conduction edge over the channel's valence edge was 0.68 eV off (root mean square), where 0.5 was allowed and predicting no change gives 0.70. A change of insulator was 0.69 eV off for electrons, against 0.64, and 0.87 for holes, against 0.92. Without silica, both were about twice as far off as predicting no change. Against internal photoemission, the conduction edges of insulators other than silica lay 0.5 eV too low on silicon, on average, and 0.5 eV too high on germanium. Barriers for holes were 0.7 eV too high on average, and Al₂O₃'s and HfO₂'s on silicon 0.9 to 2.3 eV too high. Nine of the alloy channels weren't compared, SiGe among them. The channel's gap, which the barrier for electrons subtracts, is unchecked, as are the density, the permittivity and the bonds.", "properties": {}}, "caveats": ["The potential feels no long-range field, and it sets where the ions near the interface end up, and so the interface's dipole. Melting eight pairs again in r²SCAN moved their mean barriers by up to 0.7 eV, and the standard errors leave that out.", "A stack has a gap if r²SCAN gives it over 0.3 eV at its one k-point. The others are averaged in, and the mean is unsound if they are the majority.", "By our own rule, a cell is partly crystallised if its cations' strongest Bragg peak is over half a perfect crystal's. Glassy ones have 0.15 to 0.4 of it, and some lie between.", "The hybrid's gaps of these glasses can miss those of real films by about 2 eV either way. Silica's is 9.9 eV against a measured 8.9 (Afanas'ev and Stesmans, 2000)."], "this_stack": {"electron_barrier_ev": 2.683, "hole_barrier_ev": 2.688, "r2scan_gap_at_one_k_point_ev": 1.455}, "mean_of_all_stacks": {"electron_barrier_ev": 2.789, "hole_barrier_ev": 2.582, "percent_with_a_gap": 100.0}, "partly_crystallised": false, "strongest_bragg_peak_of_the_cations": 0.407, "mean_atom_of_the_channel_faces": {"bonds_to_insulator_anions": 2.125, "bonds_to_insulator_cations": 0.062, "bonds_along_the_face": 0.0, "share_with_under_four_bonds": 0.0}, "largest_force_left_ev_angstrom": 0.06, "quench_ps": 13.8, "structure_from_learned_potential": {"lattice_angstrom": [[11.782, 0.0, 0.0], [0.0, 11.782, 0.0], [0.0, 0.0, 31.893]], "sites_fractional": [["Ga", 0.0367, 0.0138, 0.4628], ["In", 0.2403, 0.2368, 0.4722], ["Ga", 0.0262, 0.5174, 0.4543], ["In", 0.2341, 0.749, 0.4766], ["Ga", 0.4993, 0.0181, 0.4567], ["In", 0.8111, 0.3045, 0.4628], ["Ga", 0.5147, 0.5177, 0.4565], ["In", 0.7713, 0.7366, 0.4719], ["As", 0.1304, 0.3709, 0.4157], ["As", 0.3818, 0.1432, 0.4152], ["As", 0.1245, 0.8713, 0.4171], ["As", 0.3866, 0.6476, 0.4189], ["As", 0.6309, 0.3786, 0.4166], ["As", 0.9003, 0.1357, 0.4189], ["As", 0.6251, 0.874, 0.4184], ["As", 0.8937, 0.6361, 0.4143], ["Ga", 0.0081, 0.2575, 0.3683], ["In", 0.2543, 0.004, 0.3707], ["Ga", 0.0077, 0.7582, 0.3684], ["In", 0.2604, 0.5087, 0.3714], ["Ga", 0.506, 0.2554, 0.3694], ["In", 0.7529, 0.0045, 0.371], ["Ga", 0.5055, 0.7586, 0.3697], ["In", 0.7556, 0.5077, 0.3687], ["As", 0.1151, 0.125, 0.3232], ["As", 0.385, 0.375, 0.3232], ["As", 0.1151, 0.625, 0.3232], ["As", 0.385, 0.875, 0.3232], ["As", 0.6151, 0.125, 0.3232], ["As", 0.885, 0.375, 0.3232], ["As", 0.6151, 0.625, 0.3232], ["As", 0.885, 0.875, 0.3232], ["Ga", 0.0, 0.0, 0.2771], ["In", 0.25, 0.25, 0.2771], ["Ga", 0.0, 0.5, 0.2771], ["In", 0.25, 0.75, 0.2771], ["Ga", 0.5, 0.0, 0.2771], ["In", 0.75, 0.25, 0.2771], ["Ga", 0.5, 0.5, 0.2771], ["In", 0.75, 0.75, 0.2771], ["As", 0.1151, 0.375, 0.2309], ["As", 0.385, 0.125, 0.2309], ["As", 0.1151, 0.875, 0.2309], ["As", 0.385, 0.625, 0.2309], ["As", 0.6151, 0.375, 0.2309], ["As", 0.885, 0.125, 0.2309], ["As", 0.6151, 0.875, 0.2309], ["As", 0.885, 0.625, 0.2309], ["Ga", 0.0, 0.25, 0.1847], ["In", 0.25, 0.0, 0.1847], ["Ga", 0.0, 0.75, 0.1847], ["In", 0.25, 0.5, 0.1847], ["Ga", 0.5, 0.25, 0.1847], ["In", 0.75, 0.0, 0.1847], ["Ga", 0.5, 0.75, 0.1847], ["In", 0.75, 0.5, 0.1847], ["As", 0.1151, 0.125, 0.1385], ["As", 0.385, 0.375, 0.1385], ["As", 0.1151, 0.625, 0.1385], ["As", 0.385, 0.875, 0.1385], ["As", 0.6151, 0.125, 0.1385], ["As", 0.885, 0.375, 0.1385], ["As", 0.6151, 0.625, 0.1385], ["As", 0.885, 0.875, 0.1385], ["Ga", 0.9948, 0.0022, 0.0903], ["In", 0.245, 0.255, 0.0932], ["Ga", 0.0067, 0.4928, 0.0939], ["In", 0.2495, 0.7456, 0.089], ["Ga", 0.4966, 0.0047, 0.0965], ["In", 0.7442, 0.2565, 0.0883], ["Ga", 0.5004, 0.5037, 0.088], ["In", 0.7467, 0.7555, 0.091], ["As", 0.1204, 0.3767, 0.0429], ["As", 0.3911, 0.134, 0.0516], ["As", 0.1056, 0.8724, 0.0443], ["As", 0.3847, 0.6264, 0.0354], ["As", 0.6076, 0.3787, 0.0368], ["As", 0.874, 0.1275, 0.0379], ["As", 0.6033, 0.8892, 0.049], ["As", 0.8807, 0.6109, 0.0542], ["Ga", 0.9826, 0.2723, 0.997], ["In", 0.2645, 0.9958, 0.0122], ["Ga", 0.9731, 0.7382, 0.0062], ["In", 0.2803, 0.4604, 0.9906], ["Ga", 0.4817, 0.2431, 0.9929], ["In", 0.6902, 0.0389, 0.9977], ["Ga", 0.4824, 0.7918, 0.9965], ["In", 0.7653, 0.5014, 0.9974], ["O", 0.5751, 0.7543, 0.7606], ["O", 0.8165, 0.68, 0.7196], ["O", 0.052, 0.7725, 0.7003], ["O", 0.3114, 0.2843, 0.8528], ["O", 0.4167, 0.921, 0.4923], ["O", 0.899, 0.3943, 0.9768], ["O", 0.8491, 0.3215, 0.8073], ["O", 0.8014, 0.8186, 0.7886], ["O", 0.9637, 0.0415, 0.8587], ["O", 0.2498, 0.9315, 0.7079], ["O", 0.6732, 0.9803, 0.7383], ["Y", 0.7481, 0.509, 0.5349], ["Y", 0.4432, 0.5778, 0.6968], ["O", 0.6282, 0.6156, 0.4846], ["O", 0.6725, 0.4374, 0.6322], ["Y", 0.5257, 0.108, 0.6293], ["O", 0.2603, 0.3862, 0.7408], ["Y", 0.4819, 0.3828, 0.8225], ["O", 0.024, 0.6568, 0.7774], ["Y", 0.2778, 0.5101, 0.5279], ["O", 0.5744, 0.1447, 0.9633], ["O", 0.4459, 0.5899, 0.6259], ["O", 0.8561, 0.6675, 0.5261], ["Y", 0.7853, 0.0811, 0.6879], ["Y", 0.9603, 0.4912, 0.8239], ["Y", 0.1827, 0.3095, 0.7999], ["O", 0.036, 0.2118, 0.9457], ["Hf", 0.9327, 0.7806, 0.7501], ["Y", 0.3793, 0.8579, 0.7534], ["O", 0.7782, 0.1815, 0.8971], ["O", 0.6214, 0.627, 0.6904], ["O", 0.3477, 0.3998, 0.5798], ["Y", 0.2144, 0.2454, 0.9169], ["Hf", 0.5058, 0.4406, 0.607], ["O", 0.4016, 0.5068, 0.8597], ["O", 0.4156, 0.4253, 0.4876], ["O", 0.4074, 0.2222, 0.7746], ["O", 0.5469, 0.4839, 0.7588], ["O", 0.7809, 0.5679, 0.8056], ["O", 0.1977, 0.528, 0.8099], ["Y", 0.788, 0.5704, 0.6586], ["Hf", 0.0346, 0.2422, 0.6591], ["O", 0.1919, 0.445, 0.9326], ["O", 0.7638, 0.4569, 0.7175], ["O", 0.8412, 0.8143, 0.996], ["O", 0.6332, 0.4294, 0.859], ["O", 0.8603, 0.8976, 0.6971], ["Y", 0.9137, 0.0739, 0.9221], ["O", 0.1793, 0.8677, 0.9194], ["Y", 0.8593, 0.8757, 0.8514], ["O", 0.1758, 0.1684, 0.684], ["Y", 0.0208, 0.7137, 0.5539], ["O", 0.3825, 0.9639, 0.5971], ["O", 0.9286, 0.8675, 0.5869], ["O", 0.9255, 0.8614, 0.9171], ["Y", 0.739, 0.5776, 0.8763], ["Hf", 0.0103, 0.3728, 0.5474], ["O", 0.1058, 0.5378, 0.5654], ["O", 0.4396, 0.0216, 0.8821], ["Y", 0.0935, 0.5141, 0.6325], ["Hf", 0.6863, 0.5832, 0.7545], ["O", 0.6958, 0.9757, 0.8406], ["O", 0.1663, 0.0926, 0.5801], ["Hf", 0.3091, 0.9678, 0.9192], ["O", 0.7372, 0.9773, 0.9371], ["Y", 0.2351, 0.0098, 0.6384], ["Y", 0.9915, 0.482, 0.9263], ["O", 0.778, 0.7538, 0.6372], ["O", 0.1327, 0.5986, 0.4854], ["Y", 0.2788, 0.9897, 0.5333], ["Y", 0.4039, 0.7683, 0.609], ["Hf", 0.6453, 0.8918, 0.7897], ["O", 0.8744, 0.4337, 0.5812], ["O", 0.3435, 0.1844, 0.6301], ["O", 0.6483, 0.9572, 0.645], ["O", 0.1571, 0.8373, 0.5275], ["O", 0.7742, 0.6073, 0.9449], ["Y", 0.5245, 0.2845, 0.5192], ["Y", 0.346, 0.2591, 0.7028], ["Y", 0.6771, 0.8151, 0.6917], ["Y", 0.1505, 0.53, 0.7421], ["O", 0.1648, 0.0796, 0.4851], ["O", 0.7361, 0.7614, 0.8802], ["Hf", 0.9522, 0.8267, 0.6489], ["Y", 0.5759, 0.142, 0.7638], ["O", 0.5609, 0.7839, 0.5745], ["Y", 0.768, 0.2545, 0.5881], ["Hf", 0.7496, 0.305, 0.8554], ["O", 0.5914, 0.7739, 0.9577], ["Hf", 0.2203, 0.7598, 0.6863], ["O", 0.8537, 0.4267, 0.8821], ["O", 0.3769, 0.8924, 0.9728], ["O", 0.9133, 0.1692, 0.6261], ["O", 0.1739, 0.3377, 0.5239], ["Y", 0.9757, 0.0513, 0.5726], ["Y", 0.6306, 0.3344, 0.6899], ["Y", 0.5195, 0.7667, 0.5105], ["Y", 0.0892, 0.0337, 0.7256], ["O", 0.7199, 0.3187, 0.5189], ["Y", 0.1789, 0.7231, 0.8137], ["O", 0.2126, 0.0685, 0.8721], ["O", 0.9384, 0.2252, 0.5441], ["O", 0.1099, 0.3241, 0.6064], ["O", 0.9279, 0.4314, 0.4917], ["Y", 0.7547, 0.0352, 0.5008], ["O", 0.9836, 0.6605, 0.6268], ["O", 0.048, 0.9757, 0.651], ["O", 0.554, 0.2554, 0.5853], ["O", 0.1996, 0.6628, 0.8793], ["O", 0.2203, 0.8082, 0.6274], ["O", 0.0165, 0.9264, 0.7734], ["O", 0.4875, 0.9819, 0.7878], ["O", 0.0363, 0.4008, 0.7692], ["O", 0.3546, 0.6855, 0.5288], ["Y", 0.3565, 0.0943, 0.8258], ["Hf", 0.105, 0.9915, 0.829], ["Y", 0.7221, 0.8714, 0.5861], ["O", 0.2601, 0.9032, 0.8072], ["O", 0.9532, 0.1671, 0.7109], ["O", 0.2698, 0.7027, 0.7497], ["O", 0.5744, 0.4745, 0.5524], ["O", 0.159, 0.1203, 0.7873], ["O", 0.6921, 0.1977, 0.6476], ["O", 0.6003, 0.2137, 0.8329], ["O", 0.0358, 0.6596, 0.9608], ["O", 0.9967, 0.3998, 0.6781], ["Hf", 0.7527, 0.7907, 0.9438], ["O", 0.0977, 0.3872, 0.8625], ["Hf", 0.2622, 0.2494, 0.5797], ["O", 0.9368, 0.9912, 0.5055], ["O", 0.4035, 0.7674, 0.6832], ["Hf", 0.0603, 0.7535, 0.9076], ["O", 0.5888, 0.1184, 0.4879], ["O", 0.7259, 0.2174, 0.7328], ["Y", 0.6194, 0.0754, 0.8932], ["O", 0.2167, 0.5857, 0.6773], ["O", 0.3479, 0.1846, 0.5291], ["O", 0.701, 0.8629, 0.5128], ["O", 0.0519, 0.8287, 0.8457], ["Hf", 0.2422, 0.5022, 0.8713], ["O", 0.5077, 0.1663, 0.6971], ["O", 0.9665, 0.6194, 0.8776], ["O", 0.3634, 0.3146, 0.9653], ["O", 0.765, 0.0588, 0.5666], ["O", 0.4577, 0.3955, 0.6723], ["Y", 0.8829, 0.3245, 0.7421], ["O", 0.2599, 0.0923, 0.955]]}, "structure_after_r2scan": {"lattice_angstrom": [[11.782, 0.0, 0.0], [0.0, 11.782, 0.0], [0.0, 0.0, 31.893]], "sites_fractional": [["Ga", 0.0306, 0.0052, 0.4623], ["In", 0.2377, 0.2227, 0.4725], ["Ga", 0.023, 0.5066, 0.456], ["In", 0.2281, 0.7369, 0.4742], ["Ga", 0.4971, 0.0026, 0.4566], ["In", 0.8084, 0.2903, 0.4634], ["Ga", 0.5147, 0.505, 0.4578], ["In", 0.7696, 0.7229, 0.4736], ["As", 0.1291, 0.3633, 0.4167], ["As", 0.3815, 0.1344, 0.4157], ["As", 0.121, 0.8645, 0.4163], ["As", 0.3866, 0.6391, 0.4202], ["As", 0.6313, 0.3703, 0.4168], ["As", 0.9, 0.1299, 0.4178], ["As", 0.6269, 0.8656, 0.4184], ["As", 0.8941, 0.6295, 0.4154], ["Ga", 0.0064, 0.2556, 0.3683], ["In", 0.251, 0.0001, 0.3708], ["Ga", 0.004, 0.754, 0.3682], ["In", 0.2565, 0.5038, 0.372], ["Ga", 0.5035, 0.2513, 0.3699], ["In", 0.7511, 0.0014, 0.3714], ["Ga", 0.5037, 0.7556, 0.3702], ["In", 0.7532, 0.5045, 0.3695], ["As", 0.1151, 0.125, 0.3232], ["As", 0.385, 0.375, 0.3232], ["As", 0.1151, 0.625, 0.3232], ["As", 0.385, 0.875, 0.3232], ["As", 0.6151, 0.125, 0.3232], ["As", 0.885, 0.375, 0.3232], ["As", 0.6151, 0.625, 0.3232], ["As", 0.885, 0.875, 0.3232], ["Ga", 0.0, 0.0, 0.2771], ["In", 0.25, 0.25, 0.2771], ["Ga", 0.0, 0.5, 0.2771], ["In", 0.25, 0.75, 0.2771], ["Ga", 0.5, 0.0, 0.2771], ["In", 0.75, 0.25, 0.2771], ["Ga", 0.5, 0.5, 0.2771], ["In", 0.75, 0.75, 0.2771], ["As", 0.1151, 0.375, 0.2309], ["As", 0.385, 0.125, 0.2309], ["As", 0.1151, 0.875, 0.2309], ["As", 0.385, 0.625, 0.2309], ["As", 0.6151, 0.375, 0.2309], ["As", 0.885, 0.125, 0.2309], ["As", 0.6151, 0.875, 0.2309], ["As", 0.885, 0.625, 0.2309], ["Ga", 0.0, 0.25, 0.1847], ["In", 0.25, 0.0, 0.1847], ["Ga", 0.0, 0.75, 0.1847], ["In", 0.25, 0.5, 0.1847], ["Ga", 0.5, 0.25, 0.1847], ["In", 0.75, 0.0, 0.1847], ["Ga", 0.5, 0.75, 0.1847], ["In", 0.75, 0.5, 0.1847], ["As", 0.1151, 0.125, 0.1385], ["As", 0.385, 0.375, 0.1385], ["As", 0.1151, 0.625, 0.1385], ["As", 0.385, 0.875, 0.1385], ["As", 0.6151, 0.125, 0.1385], ["As", 0.885, 0.375, 0.1385], ["As", 0.6151, 0.625, 0.1385], ["As", 0.885, 0.875, 0.1385], ["Ga", 0.9951, 0.0003, 0.0906], ["In", 0.2469, 0.2523, 0.093], ["Ga", 0.008, 0.4901, 0.094], ["In", 0.2513, 0.7441, 0.0892], ["Ga", 0.4983, 0.0024, 0.0957], ["In", 0.7451, 0.2538, 0.0885], ["Ga", 0.499, 0.5017, 0.0882], ["In", 0.7485, 0.7535, 0.0912], ["As", 0.1161, 0.3693, 0.0434], ["As", 0.3883, 0.1271, 0.0509], ["As", 0.1065, 0.8704, 0.045], ["As", 0.3834, 0.6212, 0.0362], ["As", 0.6013, 0.3704, 0.038], ["As", 0.8707, 0.1179, 0.0396], ["As", 0.6044, 0.8832, 0.0491], ["As", 0.881, 0.6068, 0.0547], ["Ga", 0.9809, 0.257, 0.9978], ["In", 0.2657, 0.9872, 0.0097], ["Ga", 0.9748, 0.7371, 0.008], ["In", 0.273, 0.4549, 0.9921], ["Ga", 0.4746, 0.2317, 0.9915], ["In", 0.6883, 0.0311, 0.9968], ["Ga", 0.4871, 0.7817, 0.997], ["In", 0.7618, 0.4891, 0.0011], ["O", 0.5793, 0.7265, 0.7614], ["O", 0.8103, 0.6603, 0.7199], ["O", 0.0496, 0.7532, 0.701], ["O", 0.3165, 0.2281, 0.8545], ["O", 0.4149, 0.9034, 0.4917], ["O", 0.8899, 0.3758, 0.9802], ["O", 0.8426, 0.3072, 0.8093], ["O", 0.8011, 0.8016, 0.7896], ["O", 0.9561, 0.0288, 0.8577], ["O", 0.2472, 0.9091, 0.7057], ["O", 0.6718, 0.9564, 0.7383], ["Y", 0.7489, 0.4912, 0.5346], ["Y", 0.4417, 0.5539, 0.6956], ["O", 0.6271, 0.6019, 0.4864], ["O", 0.6702, 0.4158, 0.634], ["Y", 0.5267, 0.0916, 0.6309], ["O", 0.2616, 0.3666, 0.7451], ["Y", 0.4653, 0.3387, 0.8304], ["O", 0.0118, 0.6369, 0.7781], ["Y", 0.277, 0.4942, 0.5292], ["O", 0.5717, 0.136, 0.9626], ["O", 0.4424, 0.5661, 0.6258], ["O", 0.8548, 0.6508, 0.5274], ["Y", 0.7828, 0.0611, 0.6877], ["Y", 0.9555, 0.477, 0.8251], ["Y", 0.1839, 0.2878, 0.8036], ["O", 0.035, 0.1915, 0.948], ["Hf", 0.9265, 0.7608, 0.7492], ["Y", 0.3738, 0.8347, 0.7508], ["O", 0.7769, 0.1675, 0.8984], ["O", 0.6195, 0.6066, 0.6893], ["O", 0.3487, 0.3774, 0.5792], ["Y", 0.2145, 0.2455, 0.9166], ["Hf", 0.5058, 0.4179, 0.6073], ["O", 0.3665, 0.4564, 0.8659], ["O", 0.4149, 0.4136, 0.4888], ["O", 0.4081, 0.198, 0.7766], ["O", 0.5481, 0.4589, 0.7528], ["O", 0.7673, 0.551, 0.8088], ["O", 0.1815, 0.5204, 0.8128], ["Y", 0.7873, 0.5497, 0.6586], ["Hf", 0.0319, 0.2197, 0.6597], ["O", 0.1744, 0.4428, 0.9365], ["O", 0.7678, 0.4371, 0.7182], ["O", 0.8411, 0.809, 0.9973], ["O", 0.6167, 0.4045, 0.8642], ["O", 0.8591, 0.8769, 0.6969], ["Y", 0.9137, 0.059, 0.9222], ["O", 0.1735, 0.8583, 0.9349], ["Y", 0.8553, 0.861, 0.8519], ["O", 0.1739, 0.1482, 0.6845], ["Y", 0.0228, 0.6944, 0.5537], ["O", 0.3706, 0.935, 0.5944], ["O", 0.9297, 0.8485, 0.5869], ["O", 0.925, 0.8464, 0.9174], ["Y", 0.7144, 0.5578, 0.8776], ["Hf", 0.0085, 0.3554, 0.548], ["O", 0.1051, 0.5181, 0.5667], ["O", 0.4401, 0.9924, 0.8815], ["Y", 0.0898, 0.4919, 0.6336], ["Hf", 0.682, 0.5629, 0.754], ["O", 0.6893, 0.9533, 0.8408], ["O", 0.1621, 0.0733, 0.5799], ["Hf", 0.3064, 0.9522, 0.9192], ["O", 0.7347, 0.9611, 0.9374], ["Y", 0.2327, 0.9869, 0.6372], ["Y", 0.9699, 0.4876, 0.9333], ["O", 0.7777, 0.735, 0.6373], ["O", 0.1278, 0.5888, 0.4881], ["Y", 0.276, 0.9724, 0.5323], ["Y", 0.393, 0.7402, 0.6047], ["Hf", 0.6424, 0.8679, 0.7895], ["O", 0.8726, 0.4156, 0.5824], ["O", 0.3416, 0.1598, 0.6294], ["O", 0.6489, 0.9404, 0.6456], ["O", 0.1566, 0.82, 0.5265], ["O", 0.7882, 0.5885, 0.9454], ["Y", 0.5208, 0.2682, 0.5198], ["Y", 0.3435, 0.238, 0.7052], ["Y", 0.6745, 0.7941, 0.6909], ["Y", 0.1475, 0.508, 0.7443], ["O", 0.1589, 0.0672, 0.4855], ["O", 0.7407, 0.7397, 0.8815], ["Hf", 0.9512, 0.8052, 0.6485], ["Y", 0.5751, 0.1181, 0.7643], ["O", 0.5584, 0.767, 0.5763], ["Y", 0.7648, 0.2378, 0.5892], ["Hf", 0.7447, 0.2903, 0.8575], ["O", 0.5985, 0.749, 0.9601], ["Hf", 0.2166, 0.7343, 0.6855], ["O", 0.8456, 0.4248, 0.8824], ["O", 0.385, 0.8844, 0.9736], ["O", 0.9092, 0.1488, 0.6267], ["O", 0.1715, 0.3214, 0.5243], ["Y", 0.9719, 0.0341, 0.5718], ["Y", 0.628, 0.3187, 0.6929], ["Y", 0.5166, 0.7502, 0.5121], ["Y", 0.0853, 0.0078, 0.7233], ["O", 0.7186, 0.2988, 0.5193], ["Y", 0.169, 0.7128, 0.8124], ["O", 0.2078, 0.0235, 0.8713], ["O", 0.9364, 0.2085, 0.5447], ["O", 0.1082, 0.3035, 0.6071], ["O", 0.9252, 0.4178, 0.4929], ["Y", 0.748, 0.0198, 0.5018], ["O", 0.9791, 0.6374, 0.6287], ["O", 0.0462, 0.9563, 0.6522], ["O", 0.5539, 0.236, 0.5858], ["O", 0.2215, 0.6784, 0.8787], ["O", 0.2083, 0.7792, 0.6265], ["O", 0.0147, 0.9029, 0.7733], ["O", 0.4855, 0.9551, 0.7862], ["O", 0.0345, 0.3788, 0.7728], ["O", 0.3567, 0.6673, 0.5356], ["Y", 0.3512, 0.0568, 0.8246], ["Hf", 0.0945, 0.9786, 0.8269], ["Y", 0.72, 0.8529, 0.5867], ["O", 0.2548, 0.8867, 0.8024], ["O", 0.9507, 0.1449, 0.7113], ["O", 0.2613, 0.6818, 0.7501], ["O", 0.5768, 0.454, 0.5532], ["O", 0.1511, 0.1042, 0.7869], ["O", 0.6883, 0.1808, 0.6493], ["O", 0.6015, 0.1913, 0.8354], ["O", 0.0308, 0.6563, 0.9621], ["O", 0.9975, 0.3763, 0.6799], ["Hf", 0.7584, 0.7761, 0.9446], ["O", 0.1134, 0.3538, 0.8641], ["Hf", 0.2599, 0.229, 0.58], ["O", 0.9304, 0.9762, 0.5045], ["O", 0.3965, 0.7424, 0.6835], ["Hf", 0.0723, 0.7483, 0.9093], ["O", 0.5839, 0.1034, 0.4886], ["O", 0.7241, 0.1967, 0.7342], ["Y", 0.6154, 0.0573, 0.8924], ["O", 0.2125, 0.5602, 0.6787], ["O", 0.3456, 0.1663, 0.5293], ["O", 0.6961, 0.8465, 0.5141], ["O", 0.0491, 0.8176, 0.8487], ["Hf", 0.214, 0.5061, 0.8751], ["O", 0.5048, 0.1445, 0.6989], ["O", 0.0198, 0.5877, 0.8783], ["O", 0.3581, 0.3115, 0.9659], ["O", 0.762, 0.0411, 0.5674], ["O", 0.4534, 0.3703, 0.6717], ["Y", 0.883, 0.3023, 0.7438], ["O", 0.2703, 0.0853, 0.9524]]}, "definitions": "The barrier for holes is the channel's valence edge less the insulator's, and that for electrons is the insulator's conduction edge less the channel's. By our own rule, the glass's valence edge passes over one filled level for every 20 anions, which in oxides usually puts it 0.2 to 0.7 eV under the highest, and with nitrogen can put it further. Its conduction edge passes over up to as many empty levels that are spread over fewer than ten atoms.", "run_times": ["r²SCAN and HSE06 on the channel's crystal in our DFT code (8 atoms): 279 s on 16 vCPUs (AMD EPYC).", "melt, quench and vibrations of the glass with PET-MAD, 6 runs (98 atoms): 1,055 to 2,148 s each on 4 vCPUs (AMD EPYC, Intel Xeon).", "r²SCAN relaxation of the glass in our DFT code, 6 runs (98 atoms): 150 to 453 s each on 16 vCPUs (AMD EPYC, Intel Xeon).", "levels of the glass in our DFT code, once with HSE06 and twice with dielectric-dependent PBE0, 6 runs (98 atoms): 297 to 705 s each on 16 vCPUs (AMD EPYC, Intel Xeon).", "melt and quench of the insulator on the channel with PET-MAD, 10 runs (235 atoms): 661 to 1,618 s each on 16 vCPUs (AMD EPYC, Intel Xeon).", "r²SCAN relaxation of the stack in our DFT code, 10 runs (235 atoms): 363 to 950 s each on 16 vCPUs (AMD EPYC, Intel Xeon)."]}